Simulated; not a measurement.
{"formula": "Sr3BiN", "space_group": "Pm-3m", "property": "point defect", "of": {"defect": "Te on Bi's site"}, "method": {"name": "r²SCAN+rVV10 supercell at one k-point, searched from several starting structures in PBEsol, corrected for its size, and set against HSE06's band edges", "program": "VASP 6.6.1, with our DFT code for the band edges and the permittivity, and pydefect 0.10.1 for the correction", "known_error": "Twenty donors' levels were 0.15 eV from measured ones on average, but the seven deeper than 0.1 eV were 0.4 off and the worst 1.4; formation energies were 0.5 eV off for Schottky and Frenkel pairs, nearly all in halides, and a like calculation of neutral oxygen vacancies was 0.8 eV off."}, "notes": ["Charges from +1 to −1 were calculated, in a supercell of 50 atoms whose images lie 11.6 Å apart. There, at one mean-value k-point, away from Γ, VASP relaxed nine defect structures with PBEsol, and then, with r²SCAN+rVV10, the best at each charge that the defect held. A relaxation stops, often at its first step in the second functional, once it is predicted to gain under 4 meV more in the first or 8 meV in the second, and that gain is counted. One that runs out of steps may have up to 50 meV left. The size correction (after Kumagai and Oba) uses a static permittivity of 28.", "Only the nearest neighbours are listed, so longer bonds may be left out.", "The remaining notes are on the crystal's structure and ground state.", "The ground state's two gaps alone don't show whether spin–orbit coupling has inverted the bands.", "Without spin–orbit coupling, the gap in r²SCAN+rVV10 of a compound of Pb, Bi or Po can be far wider than the real one, as it is in PbTe and Bi₂Te₃.", "With spin–orbit coupling a gap in r²SCAN+rVV10 is usually too narrow, unless the bands are inverted, so it needn't be nearer the real one than the gap without."], "caution": "Some of these results are doubtful; see the notes after them.", "values": {"host_band_gap_eV": 0.92, "stable_charges": [1, 0], "transition_levels": [{"charges": "+1/0", "above_valence_band_eV": 0.92, "below_conduction_band_eV": 0.01, "kind": "shallow donor"}], "formation_energy_with_fermi_level_at_valence_band_top_eV": {"+1": -0.69, "0": 0.22}, "formation_energy_with_fermi_level_in_mid_gap_eV": -0.23, "growth_for_these_energies": {"favours_the_defect": "most", "chemical_potentials_from_elements_at_0_K_eV": {"Te": -4.13, "Bi": -3.38}, "in_equilibrium_with": ["elemental Sr", "solid Sr₂N from the Materials Project", "solid Sr₆N₂Te₃ (structure by analogy)"]}}, "structure": {"cell": {"a": 5.199}, "sites": [["Sr", "3c", 0, 0.5, 0.5], ["Bi", "1a", 0, 0, 0], ["N", "1b", 0.5, 0.5, 0.5]], "relaxed_in": "r²SCAN+rVV10", "starting_structure": "a calculated one from the Materials Project"}, "ground_state": {"method": "r²SCAN+rVV10", "program": "our DFT code", "energy_above_hull_meV_per_atom": 0, "magnetic_order": "none"}, "notes_on_the_results": {"notes": ["Aligned by the mean electrostatic potential, HSE06's valence-band top lies 0.35 eV below r²SCAN+rVV10's, and its conduction-band bottom 0.08 eV above r²SCAN+rVV10's, whose gap is 0.49 eV with the supercell's settings. These values leave out spin–orbit coupling, which narrows the ground state's gap by 0.21 eV. Unless it is said below, a deep level stays put while those edges move, so its depth changes by that edge's shift.", "The level (+1/0) is shallow: no deeper state of its electron was found by a search that began in PBEsol, and a hydrogen-like model with a calculated band mass of 0.32 free-electron masses binds it by under 0.01 eV.", "At a charge of +1, it has 12 Sr at 3.71 Å and 8 N at 4.48 Å, where Bi had 12 Sr at 3.68 Å and 8 N at 4.50 Å.", "At a charge of −1 the extra electrons spread widely from each of the search's usual starting structures that settled in PBEsol, whose conduction band lies too low. So three distorted starting structures were relaxed again at a k-point where that band lies 0.49 eV higher. None gave a settled structure with those electrons localised in the gap. A DX centre isn't ruled out.", "N₂ is taken as no richer than at 1000 K and 1 bar, and all else is at 0 K. With the Fermi level less than 0.69 eV above the valence-band top its energy is below zero, so it would form until it had pushed the Fermi level back.", "The remaining notes are on the crystal's structure and ground state.", "Learned potentials relaxed some other structures of this formula and put them higher, and DFT didn't calculate them, so one may still be lower."]}, "run_times": {"this_property": ["Our DFT code, r²SCAN single point, 2 runs (5 atoms): 5 s (54 k-points) and 6 s (256 k-points) on 4 vCPUs (AMD EPYC).", "Our DFT code, r²SCAN single point with band energies, 3 runs (5 atoms): from 5 s (256 k-points, bands at 2 k-points) to 10 s (256 k-points, bands at 44 k-points) on 4 vCPUs (AMD EPYC), summing to 21 s.", "Our DFT code, HSE06 single point (5 atoms, 108 k-points): 14 s on 16 vCPUs (AMD EPYC).", "Our DFT code, r²SCAN DFPT Γ-point phonons, permittivity and Born charges with their ground state (5 atoms, 256 k-points, 2,048-point k-mesh for the density and further k-points of its own for the field's response): 26 s on 16 vCPUs (AMD EPYC).", "pydefect, finite-size charge corrections, 8 runs: 2 to 3 s each on 4 vCPUs (AMD EPYC), summing to 17 s.", "Its runs, timed or not, include those on the perfect crystal, and any on an element, but not those behind its hull of competing phases."]}}